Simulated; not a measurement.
{"formula": "C", "space_group": "Fd-3m", "property": "a dopant's or impurity's charge states, levels and formation energy", "of": {"defect": "W on C's site"}, "series": ["Guests on C's site in C (Fd-3m)", "W on C's site in different crystals"], "results": {"r²SCAN": {"method": {"name": "r²SCAN supercell at one k-point, searched from several starting structures in PBEsol, with more supplied afterwards, corrected for its size, and set against HSE06's band edges, with the energies of the states that are stable or nearly so from a larger supercell of 280 atoms", "program": "VASP 6.6.1 for the supercells and the alignment of the band edges, and our DFT code for the host's permittivities, gap in HSE06 and competing phases, with our own scripts for the search, the relaxations and the size correction", "known_error": "As it's run here, against 33 measured levels of 4d and 5d metals on a site (21 in Si or Ge), this method was 0.18 eV off on average, or 14% of the gap (35% at worst), and mostly too high, where guessing mid-gap is 26% off. Any that it didn't find in the gap (5) count as at its edge. That passed our mark. The tests of the method as it's run here weren't blind: the calculation, and our rules for which values count, were refined after results on those cases had been seen, though nothing was fitted to them. Formation energies were checked only for 8 interstitial 3d metals in Si, and were 0.43 eV (16%) from measured ones on average, and mostly too low.", "formation_energies": "They are VASP's, all lowered by 0.30 eV, which is our DFT code's difference from it on single points at a charge of 0, each with its own elements. That is because VASP's PAW files here are lighter. At a charge of −2 the shifted energy still lies about 0.12 eV below our DFT code's. The codes' difference can change with the guest's valence and bonds, so at another charge most of that shift may not apply."}, "values": {"host_band_gap_in_HSE06_eV": 5.3, "stable_charges": [2, 1, 0, -1, -2], "transition_levels": [{"charges": "+2/+1", "above_valence_band_eV": 0.52, "below_conduction_band_eV": 4.78}, {"charges": "+1/0", "above_valence_band_eV": 1.36, "below_conduction_band_eV": 3.94}, {"charges": "0/-1", "above_valence_band_eV": 4.32, "below_conduction_band_eV": 0.97}, {"charges": "-1/-2", "above_valence_band_eV": 4.77, "below_conduction_band_eV": 0.53}], "formation_energy_with_fermi_level_at_valence_band_top_eV": {"+2": 12.23, "+1": 12.75, "0": 14.11, "-1": 18.44, "-2": 23.21, "-3": 28.54}, "formation_energy_with_fermi_level_in_mid_gap_eV": 14.11, "growth_for_these_energies": {"favours_the_defect": "most", "chemical_potentials_from_elements_at_0_K_eV": {"W": -0.46, "C": 0.12}, "in_equilibrium_with": ["solid WC from the Materials Project"]}, "unpaired_electrons": {"+2": 0, "+1": 1, "0": 2, "-1": 1, "-2": 0}, "capture_of_a_carrier": {"charge_before": 1, "captures": "electron", "zero_phonon_line_eV": 3.94, "relaxation_energy_eV": 0.19, "mean_phonon_energy_meV": 97, "huang_rhys_factor": 1.9, "classical_barrier_to_nonradiative_capture_eV": 18.99, "emission_peak_if_radiative_eV": 3.75, "emission_width_at_300_K_eV": 0.32}, "further_charges_may_be_stable": true}, "bader_charges": {"method": "Bader's partition of r²SCAN's density in our DFT code, on VASP's structures and spins, in units of e. They are usually much smaller than formal charges.", "by_the_cell's_charge": {"+2": {"guest": 1.89, "atom_that_it_replaces": 0.0, "nearest_neighbours": [{"element": "C", "count": 7, "mean_charge": -0.29, "in_the_perfect_crystal": 0.0}]}, "+1": {"guest": 1.73, "atom_that_it_replaces": 0.0, "nearest_neighbours": [{"element": "C", "count": 4, "mean_charge": -0.37, "in_the_perfect_crystal": 0.0}]}, "0": {"guest": 1.46, "atom_that_it_replaces": 0.0, "nearest_neighbours": [{"element": "C", "count": 4, "mean_charge": -0.32, "in_the_perfect_crystal": 0.0}]}, "−1": {"guest": 1.2, "atom_that_it_replaces": 0.0, "nearest_neighbours": [{"element": "C", "count": 4, "mean_charge": -0.27, "in_the_perfect_crystal": 0.0}]}, "−2": {"guest": 1.81, "atom_that_it_replaces": 0.0, "nearest_neighbours": [{"element": "C", "count": 6, "mean_charge": -0.28, "in_the_perfect_crystal": 0.0}]}}}, "second_code": {"method": "Our DFT code repeated the stable states in r²SCAN as single points on VASP's structures and spins, with its own PAW files and its own energies of the elements. It then searched each for a lower electronic state, with the spin free and the atoms held. The structures, the band edges, any change in a larger supercell and any hydrogen-like estimate are taken from the first calculation, so those aren't checked.", "levels_above_valence_band": {"(+2/+1)": {"VASP_eV": 0.52, "dft_eV": 0.55, "difference_as_percent_of_the_gap": 0.6}, "(+1/0)": {"VASP_eV": 1.36, "dft_eV": 1.33, "difference_as_percent_of_the_gap": -0.6}, "(0/−1)": {"VASP_eV": 4.32, "dft_eV": 4.3, "difference_as_percent_of_the_gap": -0.4}, "(−1/−2)": {"VASP_eV": 4.77, "dft_eV": 4.91, "difference_as_percent_of_the_gap": 2.6}}, "formation_energy_from_the_elements_in_mid_gap": {"VASP_eV": 13.84, "dft_eV": 13.54, "difference_as_percent": -2.2}, "search_by_charge": {"+2": "It found no state more than 0.05 eV lower.", "+1": "It found no state more than 0.05 eV lower.", "0": "It found no state more than 0.05 eV lower.", "−1": "It found no state more than 0.05 eV lower.", "−2": "It found no state more than 0.05 eV lower."}}, "g0w0": {"method": "Our DFT code ran G₀W₀ from r²SCAN, without spin–orbit coupling, on the host's own cell, with a k-mesh of 6×6×6, and on the defect's closed shells, with the supercell's 128 sites and one k-point. A closed shell's quasiparticle gives the level with the atoms held, and our own code corrects that for the cell's size, taking its charge as a point. VASP's energy of the relaxation that follows is added where an electron leaves, and subtracted where one arrives. A level that takes several electrons at once is the mean of its steps. These levels weren't converged in the cell's size or checked against measurements, and a d or f level can depend strongly on the functional from which G₀W₀ starts.", "host's_gap_eV": 5.78, "levels": {"(+2/+1)": {"r²SCAN's_level_as_percent_of_HSE06's_gap": 10, "G₀W₀'s_level_above_its_valence_band_eV": 0.59, "as_percent_of_its_gap": 10, "steps": [{"from_charge": 2, "to_charge": 1, "G₀W₀'s_level_with_the_atoms_held_eV": 1.54, "r²SCAN's_relaxation_energy_eV": 0.77, "change_in_a_larger_supercell_eV": -0.19}]}, "(−1/−2)": {"r²SCAN's_level_as_percent_of_HSE06's_gap": 90, "G₀W₀'s_level_above_its_valence_band_eV": 5.01, "as_percent_of_its_gap": 87, "steps": [{"from_charge": -2, "to_charge": -1, "G₀W₀'s_level_with_the_atoms_held_eV": 3.62, "r²SCAN's_relaxation_energy_eV": 1.5, "change_in_a_larger_supercell_eV": -0.11}]}}}}, "HSE06": {"method": {"name": "HSE06 supercell at one k-point, with the atoms relaxed from where r²SCAN left them after a search in PBEsol, and from the structures that were supplied afterwards, and corrected for its size, with r²SCAN's changes of energy in a larger supercell of 280 atoms", "program": "Our DFT code, after the semilocal runs in VASP 6.6.1, with our own scripts for the search, the relaxations and the size correction", "known_error": "As it's run here, against 33 measured levels of 4d and 5d metals on a site (21 in Si or Ge), this method was 0.12 eV off on average, or 10% of the gap (32% at worst), and mostly too high, where guessing mid-gap is 26% off. Any that it didn't find in the gap (6) count as at its edge. That passed our mark. The tests of the method as it's run here weren't blind: the calculation, and our rules for which values count, were refined after results on those cases had been seen, though nothing was fitted to them."}, "values": {"host_band_gap_eV": 5.3, "stable_charges": [2, 1, 0, -1, -2, -3], "further_charges_may_be_stable": true, "transition_levels": [{"charges": "+2/+1", "above_valence_band_eV": 0.41, "below_conduction_band_eV": 4.89}, {"charges": "+1/0", "above_valence_band_eV": 1.25, "below_conduction_band_eV": 4.05}, {"charges": "0/-1", "above_valence_band_eV": 4.24, "below_conduction_band_eV": 1.06}, {"charges": "-1/-2", "above_valence_band_eV": 4.83, "below_conduction_band_eV": 0.47}, {"charges": "-2/-3", "above_valence_band_eV": 5.23, "below_conduction_band_eV": 0.07}], "capture_of_a_carrier": {"charge_before": 1, "captures": "electron", "zero_phonon_line_eV": 4.05, "relaxation_energy_eV": 0.18, "mean_phonon_energy_meV": 95, "huang_rhys_factor": 1.9, "classical_barrier_to_nonradiative_capture_eV": 20.66, "emission_peak_if_radiative_eV": 3.87, "emission_width_at_300_K_eV": 0.32}}}, "DD-RSH-CAM": {"method": {"name": "DD-RSH-CAM supercell at one k-point, with the atoms relaxed from where r²SCAN left them after a search in PBEsol, and from the structures that were supplied afterwards, and corrected for its size, with r²SCAN's changes of energy in a larger supercell of 280 atoms", "program": "Our DFT code, after the semilocal runs in VASP 6.6.1, with our own scripts for the search, the relaxations and the size correction", "known_error": "As it's run here, against 31 measured levels of 4d and 5d metals on a site (21 in Si or Ge), this method was 0.17 eV off on average, or 13% of the gap (32% at worst), and mostly too high, where guessing mid-gap is 25% off. Any that it didn't find in the gap (6) count as at its edge. That passed our mark. It gave no value for 2 more. The tests of the method as it's run here weren't blind: the calculation, and our rules for which values count, were refined after results on those cases had been seen, though nothing was fitted to them."}, "values": {"host_band_gap_eV": 5.56, "stable_charges": [2, 1, 0, -1, -2, -3], "further_charges_may_be_stable": true, "transition_levels": [{"charges": "+2/+1", "above_valence_band_eV": 0.57, "below_conduction_band_eV": 4.98}, {"charges": "+1/0", "above_valence_band_eV": 1.34, "below_conduction_band_eV": 4.22}, {"charges": "0/-1", "above_valence_band_eV": 4.39, "below_conduction_band_eV": 1.17}, {"charges": "-1/-2", "above_valence_band_eV": 5.15, "below_conduction_band_eV": 0.4}, {"charges": "-2/-3", "above_valence_band_eV": 5.35, "below_conduction_band_eV": 0.21}], "capture_of_a_carrier": {"charge_before": 1, "captures": "electron", "zero_phonon_line_eV": 4.22, "relaxation_energy_eV": 0.19, "mean_phonon_energy_meV": 96, "huang_rhys_factor": 2.0, "classical_barrier_to_nonradiative_capture_eV": 21.1, "emission_peak_if_radiative_eV": 4.02, "emission_width_at_300_K_eV": 0.33}}}}, "agreement": "The functionals r²SCAN, HSE06 and DD-RSH-CAM agree that this defect can turn positive (a donor level) or negative (an acceptor level), but not on its charges: in r²SCAN it is stable at a charge of +2, +1, 0, −1 and −2; in HSE06 and DD-RSH-CAM at +2, +1, 0, −1, −2 and −3. A level counts here however deep it is, and needn't dope the crystal. Further charges may be stable in each. Of the levels that can be compared, (0/−1) differs most: r²SCAN, HSE06 and DD-RSH-CAM put it 82%, 80% and 79% of the way up their gaps, and differ by 3% of the gap. These results aren't independent: they share the structures that were supplied, the hybrids otherwise start from r²SCAN's structures and spins, or from each other's, and try no other charge, and r²SCAN takes HSE06's band edges.", "formation_energy_from_the_elements_in_mid_gap": {"about": "The guest comes from its element at 0 K, and any atom that it replaces returns to its own, so no compound limits their chemical potentials. The Fermi level is in the middle of HSE06's gap, and each method has its own lowest charge there. The elements have r²SCAN's structures and magnetic orders in each method, but for weak moments and moves worth under 0.05 eV, and any change that r²SCAN found in a larger supercell is added in each. Unless it's noted otherwise, the r²SCAN and rev-vdW-DF2 values are VASP's, shifted by our DFT code's difference from it on single points in r²SCAN. The HSE06 value comes from the same code and supercells as its levels, with no dispersion forces. The rev-vdW-DF2 value comes from single points in VASP on r²SCAN's structures and spins, at each charge within 0.5 eV of the lowest in r²SCAN. HSE06's and rev-vdW-DF2's formation energies haven't been checked against measurements. HSE06's value rests on elemental W, and a hybrid is poorly suited to a metal with partly filled d bands. The shift of VASP's values is 0.30 eV downwards.", "r²SCAN": {"program": "VASP, shifted towards our DFT code", "charge": 0, "energy_eV": 13.54}, "HSE06": {"program": "our DFT code", "charge": 0, "energy_eV": 13.59, "by_charge_with_fermi_level_at_valence_band_top_eV": {"+2": 11.94, "+1": 12.34, "0": 13.59, "−1": 17.82, "−2": 22.65, "−3": 27.88}}, "rev-vdW-DF2": {"program": "VASP, shifted towards our DFT code", "charge": 0, "energy_eV": 13.84}, "agreement": {"on_the_sign": "they agree", "spread_eV": 0.3, "spread_as_percent_of_the_mean_size": 2}}, "explaining_quantities": {"about": "These are for the first supercell, and the charges that came out stable, except those whose energy is only an estimate. Each functional relaxes from the last one's structure, and stops once it's predicted to gain under 8 meV more (16 in r²SCAN, after its first step), so distances may be a few hundredths of an Å off its own minimum, or still the last one's. One k-point can split bonds that should be equal, by as much as 6% for a soft centre in a narrow gap, and so a splitting of that size doesn't show a real distortion. A guest's move off its site may be false too. Orbitals are Kohn–Sham ones at the supercell's one k-point, which misses the band edges, and count from that functional's own valence-band top with no correction for the cell's charge, so they aren't transition levels. The nearest atoms needn't all be bonded.", "host_band_edges_on_r²SCAN's_structure_with_the_mean_potentials_aligned": {"r²SCAN": {"valence_band_top_eV": 0.0, "conduction_band_bottom_eV": 4.33}, "HSE06": {"valence_band_top_eV": -0.6, "conduction_band_bottom_eV": 4.7}}, "host_static_permittivity_in_r²SCAN_principal_values": [5.8, 5.8, 5.8], "r²SCAN": {"moments_and_shares": "within VASP's atomic spheres", "nearest_atoms_of_the_replaced_atom_Å": {"C": [1.54, 1.54, 1.54, 1.54]}, "by_charge": {"+2": {"nearest_atoms_Å": {"C": [1.82, 1.82, 1.83, 2.08, 2.18, 2.18, 2.19]}, "guest_off_its_site_Å": 0.53, "largest_move_of_a_host_atom_Å": 0.37, "the_cell's_moment_μB": 0, "highest_filled_orbital": {"eV": -0.48, "percent_on_the_guest": 2}, "lowest_empty_orbital": {"eV": 1.61, "percent_on_the_guest": 73}}, "+1": {"nearest_atoms_Å": {"C": [1.85, 1.85, 1.87, 1.87]}, "guest_off_its_site_Å": 0.08, "largest_move_of_a_host_atom_Å": 0.35, "the_cell's_moment_μB": 1, "moment_on_the_guest_μB": 0.83, "highest_filled_orbital": {"eV": 0.44, "percent_on_the_guest": 79}, "lowest_empty_orbital": {"eV": 1.15, "percent_on_the_guest": 77}}, "0": {"nearest_atoms_Å": {"C": [1.86, 1.86, 1.87, 1.87]}, "guest_off_its_site_Å": 0.02, "largest_move_of_a_host_atom_Å": 0.33, "the_cell's_moment_μB": 2, "moment_on_the_guest_μB": 1.61, "highest_filled_orbital": {"eV": 1.48, "percent_on_the_guest": 80}, "lowest_empty_orbital": {"eV": 3.44, "percent_on_the_guest": 80}}, "-1": {"nearest_atoms_Å": {"C": [1.86, 1.86, 1.86, 1.86]}, "guest_off_its_site_Å": 0.01, "largest_move_of_a_host_atom_Å": 0.32, "the_cell's_moment_μB": 1, "moment_on_the_guest_μB": 0.81, "highest_filled_orbital": {"eV": 3.69, "percent_on_the_guest": 78}, "lowest_empty_orbital": {"eV": 4.15, "percent_on_the_guest": 77}}, "-2": {"nearest_atoms_Å": {"C": [1.76, 1.99, 2.01, 2.07, 2.11, 2.11, 2.19]}, "guest_off_its_site_Å": 0.84, "largest_move_of_a_host_atom_Å": 1.54, "the_cell's_moment_μB": 0, "highest_filled_orbital": {"eV": 2.02, "percent_on_the_guest": 38}, "lowest_empty_orbital": {"eV": 3.84, "percent_on_the_guest": 62}}}}, "HSE06": {"moments_and_shares": "Hirshfeld's and Voronoi's, in our DFT code", "nearest_atoms_of_the_replaced_atom_Å": {"C": [1.54, 1.54, 1.54, 1.54]}, "by_charge": {"+2": {"nearest_atoms_Å": {"C": [1.81, 1.81, 1.82, 2.09, 2.17, 2.17, 2.18]}, "guest_off_its_site_Å": 0.54, "largest_move_of_a_host_atom_Å": 0.37, "the_cell's_moment_μB": 0, "highest_filled_orbital": {"eV": -0.5, "percent_on_the_guest": 1}, "lowest_empty_orbital": {"eV": 2.58, "percent_on_the_guest": 50}}, "+1": {"nearest_atoms_Å": {"C": [1.84, 1.84, 1.86, 1.86]}, "guest_off_its_site_Å": 0.08, "largest_move_of_a_host_atom_Å": 0.35, "the_cell's_moment_μB": 1, "moment_on_the_guest_μB": 0.68, "highest_filled_orbital": {"eV": 0.29, "percent_on_the_guest": 56}, "lowest_empty_orbital": {"eV": 2.15, "percent_on_the_guest": 54}}, "0": {"nearest_atoms_Å": {"C": [1.85, 1.85, 1.86, 1.86]}, "guest_off_its_site_Å": 0.03, "largest_move_of_a_host_atom_Å": 0.33, "the_cell's_moment_μB": 2, "moment_on_the_guest_μB": 1.32, "highest_filled_orbital": {"eV": 1.46, "percent_on_the_guest": 56}, "lowest_empty_orbital": {"eV": 4.42, "percent_on_the_guest": 48}}, "-1": {"nearest_atoms_Å": {"C": [1.85, 1.85, 1.85, 1.85]}, "guest_off_its_site_Å": 0.01, "largest_move_of_a_host_atom_Å": 0.32, "the_cell's_moment_μB": 1, "moment_on_the_guest_μB": 0.64, "highest_filled_orbital": {"eV": 3.75, "percent_on_the_guest": 50}, "lowest_empty_orbital": {"eV": 5.23, "percent_on_the_guest": 42}}, "-2": {"nearest_atoms_Å": {"C": [1.75, 1.99, 2.01, 2.08, 2.1, 2.11]}, "guest_off_its_site_Å": 0.84, "largest_move_of_a_host_atom_Å": 1.54, "the_cell's_moment_μB": 0, "highest_filled_orbital": {"eV": 2.12, "percent_on_the_guest": 19}, "lowest_empty_orbital": {"eV": 4.76, "percent_on_the_guest": 37}}, "-3": {"nearest_atoms_Å": {"C": [1.75, 2.05, 2.05, 2.07, 2.08, 2.11, 2.14]}, "guest_off_its_site_Å": 0.83, "largest_move_of_a_host_atom_Å": 1.59, "the_cell's_moment_μB": 1, "moment_on_the_guest_μB": 0.71, "highest_filled_orbital": {"eV": 3.09, "percent_on_the_guest": 51}, "lowest_empty_orbital": {"eV": 5.5, "percent_on_the_guest": 40}}}}, "DD-RSH-CAM": {"moments_and_shares": "Hirshfeld's and Voronoi's, in our DFT code", "nearest_atoms_of_the_replaced_atom_Å": {"C": [1.54, 1.54, 1.54, 1.54]}, "by_charge": {"+2": {"nearest_atoms_Å": {"C": [1.81, 1.81, 1.82, 2.1, 2.17, 2.17, 2.18]}, "guest_off_its_site_Å": 0.54, "largest_move_of_a_host_atom_Å": 0.36, "the_cell's_moment_μB": 0, "highest_filled_orbital": {"eV": -0.52, "percent_on_the_guest": 1}, "lowest_empty_orbital": {"eV": 2.97, "percent_on_the_guest": 49}}, "+1": {"nearest_atoms_Å": {"C": [1.84, 1.84, 1.86, 1.86]}, "guest_off_its_site_Å": 0.08, "largest_move_of_a_host_atom_Å": 0.35, "the_cell's_moment_μB": 1, "moment_on_the_guest_μB": 0.69, "highest_filled_orbital": {"eV": 0.18, "percent_on_the_guest": 55}, "lowest_empty_orbital": {"eV": 2.48, "percent_on_the_guest": 53}}, "0": {"nearest_atoms_Å": {"C": [1.85, 1.85, 1.86, 1.86]}, "guest_off_its_site_Å": 0.03, "largest_move_of_a_host_atom_Å": 0.33, "the_cell's_moment_μB": 2, "moment_on_the_guest_μB": 1.33, "highest_filled_orbital": {"eV": 1.31, "percent_on_the_guest": 55}, "lowest_empty_orbital": {"eV": 4.76, "percent_on_the_guest": 47}}, "-1": {"nearest_atoms_Å": {"C": [1.85, 1.85, 1.85, 1.85]}, "guest_off_its_site_Å": 0.01, "largest_move_of_a_host_atom_Å": 0.31, "the_cell's_moment_μB": 1, "moment_on_the_guest_μB": 0.65, "highest_filled_orbital": {"eV": 3.69, "percent_on_the_guest": 50}, "lowest_empty_orbital": {"eV": 5.53, "percent_on_the_guest": 41}}, "-2": {"nearest_atoms_Å": {"C": [1.76, 1.97, 2.01, 2.07, 2.1, 2.1]}, "guest_off_its_site_Å": 0.85, "largest_move_of_a_host_atom_Å": 1.54, "the_cell's_moment_μB": 0, "highest_filled_orbital": {"eV": 2.06, "percent_on_the_guest": 18}, "lowest_empty_orbital": {"eV": 5.1, "percent_on_the_guest": 36}}, "-3": {"nearest_atoms_Å": {"C": [1.75, 2.04, 2.05, 2.07, 2.08, 2.11, 2.14]}, "guest_off_its_site_Å": 0.83, "largest_move_of_a_host_atom_Å": 1.59, "the_cell's_moment_μB": 1, "moment_on_the_guest_μB": 0.72, "highest_filled_orbital": {"eV": 2.97, "percent_on_the_guest": 48}, "lowest_empty_orbital": {"eV": 5.81, "percent_on_the_guest": 39}}}}}, "structure": {"host": {"relaxed_in": "r²SCAN", "relaxed_by": "our DFT code", "origin_choice": 2, "cell": {"a": 3.56}, "sites": [["C", "8a", 0.125, 0.125, 0.125]], "starting_structure": "a measured one from the Crystallography Open Database"}, "defect_in_r²SCAN": {"supercell_vectors_Å": [[7.119, -7.119, 0.0], [7.119, 0.0, 7.119], [0.0, -7.119, 7.119]], "the_16_nearest_atoms_from_the_guest_by_charge_Å": {"+2": [["C", -0.72, 0.74, 1.5], ["C", -0.72, -1.5, -0.74], ["C", 1.51, 0.73, -0.72], ["C", 1.22, -1.2, 1.19], ["C", -1.52, -0.33, -1.53], ["C", -1.52, 1.53, 0.33], ["C", 0.34, 1.53, -1.53], ["C", -2.39, 0.58, -0.58], ["C", -0.57, 2.4, -0.58], ["C", -0.57, 0.58, -2.4], ["C", -1.53, -2.16, 0.3], ["C", -1.52, -0.3, 2.16], ["C", 0.32, -2.16, -1.54], ["C", 0.32, 1.54, 2.16], ["C", 2.18, 1.54, 0.3], ["C", 2.18, -0.3, -1.54]], "+1": [["C", -1.01, -1.1, -1.09], ["C", -1.01, 1.1, 1.09], ["C", 1.18, 1.03, -1.02], ["C", 1.18, -1.03, 1.02], ["C", 0.08, 1.8, -1.8], ["C", -1.77, -0.02, -1.83], ["C", -1.77, 0.02, 1.83], ["C", 0.08, -1.8, 1.8], ["C", -1.77, -1.84, -0.02], ["C", -1.77, 1.84, 0.02], ["C", 0.07, -1.82, -1.82], ["C", 0.07, 1.83, 1.82], ["C", 1.92, 0.01, -1.82], ["C", 1.92, -0.01, 1.82], ["C", 1.92, 1.82, 0.0], ["C", 1.92, -1.82, 0.01]], "0": [["C", -1.05, -1.08, -1.08], ["C", -1.05, 1.08, 1.08], ["C", 1.1, 1.07, -1.07], ["C", 1.1, -1.07, 1.07], ["C", -1.8, -0.02, -1.83], ["C", -1.8, -1.83, -0.02], ["C", -1.8, 1.83, 0.02], ["C", -1.8, 0.02, 1.83], ["C", 0.01, -1.83, -1.82], ["C", 0.01, 1.83, 1.83], ["C", 0.05, 1.83, -1.83], ["C", 0.05, -1.83, 1.83], ["C", 1.85, -1.82, 0.02], ["C", 1.85, 1.83, -0.02], ["C", 1.85, 0.02, -1.82], ["C", 1.85, -0.02, 1.83]], "-1": [["C", -1.08, 1.07, 1.06], ["C", 1.07, 1.08, -1.08], ["C", -1.08, -1.08, -1.07], ["C", 1.07, -1.08, 1.08], ["C", 1.81, 0.02, -1.82], ["C", 1.81, -0.03, 1.82], ["C", -1.83, -0.02, -1.82], ["C", -1.83, 0.02, 1.81], ["C", -0.03, 1.83, 1.82], ["C", 1.82, 1.83, -0.03], ["C", -0.03, -1.83, -1.82], ["C", 1.82, -1.84, 0.03], ["C", 0.02, 1.83, -1.83], ["C", 0.02, -1.84, 1.83], ["C", -1.84, 1.83, 0.02], ["C", -1.84, -1.83, -0.03]], "-2": [["C", -0.77, 0.47, -1.52], ["C", 1.47, 1.27, 0.41], ["C", -1.5, 0.35, 1.3], ["C", 0.5, -1.54, 1.29], ["C", 1.32, -0.75, -1.46], ["C", -0.37, 1.66, -1.25], ["C", -1.39, -1.56, -0.66], ["C", 0.43, 2.1, 1.23], ["C", -0.5, 1.18, 2.13], ["C", 1.33, -0.62, 2.14], ["C", 2.26, 0.31, 1.26], ["C", -2.29, 1.23, 0.35], ["C", -1.41, 2.28, -0.48], ["C", 2.21, -1.54, -0.56], ["C", 1.32, -2.41, 0.37], ["C", 0.42, -1.57, -2.36]]}}}, "notes": {"on all the methods": ["Charges from +2 to −3 were calculated, in a supercell of 128 atoms whose images lie 10.1 Å apart. There, at one mean-value k-point, away from Γ, VASP relaxed 58 defect structures with PBEsol, and then, with r²SCAN, the best at each charge that the defect held. A relaxation stops, often at its first step in the second functional, once it is predicted to gain under 4 meV more in the first or 8 meV in the second (16 after its first step), and that gain is counted. One that runs out of steps may have up to 50 meV left. The size correction (after Kumagai and Oba) uses a static permittivity of 5.8. Of the structures in PBEsol, 36 began from random distortions, at charges of +2, +1, 0, −1 and −2. Where PBEsol left other forms near the best there, the lowest few were relaxed in r²SCAN too. Last, four in PBEsol began from the best structure of a nearby charge. That stage found no clearly lower state that is counted. After all that, two more structures were supplied, since other runs of ours suggested a lower state or a further stable charge. At −2 and −3 there were two from a separate search of ours for the same defect, in r²SCAN and HSE06, whose moves of the atoms were copied from a wider supercell. Each was relaxed in r²SCAN in the first supercell and, if it was sound there, in the larger one, which decides. That lowered r²SCAN's own state by 0.93 eV at −2. At −3 it gave the only state that the defect holds by itself in r²SCAN. This study's search in PBEsol hadn't reached −3. No such find was supplied at other charges, whose changes in the larger supercell stay as they were.", "At a charge of −1, −2 and −3 the larger supercell changed the energy by far more than is usual, so the two cells may have relaxed to different structures, and the energies and levels there are less sure.", "Only the nearest neighbours are listed, so longer bonds may be left out.", "Every value leaves out spin–orbit coupling, which in r²SCAN hardly changes the host's gap. It is strong in the 5d shell of W, so any level or spin that involves that shell is less sure.", "The host was relaxed with its symmetry kept. On a coarser k-mesh that both codes took, VASP's gap with the supercell's PAW files differs from our DFT code's in HSE06 by −0.018 eV (−0.3%), and in DD-RSH-CAM by −0.009 eV (−0.2%).", "DD-RSH-CAM's share of exact exchange comes from the electronic permittivity in r²SCAN, and wasn't made self-consistent. Fitted to the screening in the random-phase approximation on r²SCAN's bands, its inverse range is 1.68 Å⁻¹.", "The search can still miss a lower structure. In 91 settled defects of a random sample, twelve further random starting structures at each charge that they held lowered the least energy at some Fermi level by over 0.1 eV in 11, in r²SCAN's first supercell. The median of those falls was 0.4 eV (17% of the gap), and the largest 1.9 eV. Counting unstable charges too, 27 of 424 states fell by over 0.1 eV. This record's values include no such further random structures.", "To scale any error here, 0.1 eV is 1.9% of this crystal's gap in HSE06. The tests and other runs of ours that the methods' notes cite mostly used earlier builds of the programs."], "on r²SCAN": ["Aligned by the mean electrostatic potential, HSE06's valence-band top lies 0.60 eV below r²SCAN's, and its conduction-band bottom 0.38 eV above r²SCAN's, whose gap is 4.33 eV with the supercell's settings. Unless it is said below, a deep level stays put while those edges move, so its depth changes by that edge's shift.", "With r²SCAN, VASP also relaxed the states that are stable or nearly so in a larger supercell, of 280 atoms whose images lie 12.8 Å apart, and corrected them likewise. That changed their energies by −0.06 eV at +2, −0.24 eV at +1, −0.41 eV at 0, −0.58 eV at −1, −0.69 eV at −2 and −0.93 eV at −3. The results include those changes, while the structures and the relaxation that follows a capture are the first cell's. Any other charge takes the change of the nearest one that was repeated. Counting from the valence-band top, the first cell alone gave (+2/+1) at 0.71 eV; (+1/0) at 1.53 eV; (0/−1) at 4.49 eV; (−1/−2) at 4.88 eV. A still larger cell might move (+2/+1), (+1/0), (0/−1), (−1/−2) and the formation energy by up to as much again, either way.", "At a charge of +2, it has 7 C at 1.82 to 2.19 Å, where C had 4 C at 1.54 Å, and lies 0.5 Å off the site. At a charge of +1, with one unpaired electron and 78% of the atoms' spin on one W, it has 4 C at 1.86 Å, where C had 4 C at 1.54 Å. At a charge of 0, with two unpaired electrons and 78% of the atoms' spin on one W, it has 4 C at 1.86 Å, where C had 4 C at 1.54 Å. At a charge of −1, with one unpaired electron and 77% of the atoms' spin on one W, it has 4 C at 1.86 Å, where C had 4 C at 1.54 Å. At a charge of −2, it has 6 C at 1.76 to 2.11 Å, where C had 4 C at 1.54 Å (of which 1 C is now 2.19 Å away), and lies 0.8 Å off the site, and one C atom has moved 1.5 Å off its site.", "At a charge of +1 the defect can capture an electron from the conduction-band bottom, which frees 3.94 eV. The atoms then move, by 0.9 amu^½ Å in mass-weighted distance, and give 0.19 eV to phonons, so the emission peaks at 3.75 eV. By the forces that set off that motion, the phonons' mean energy is 97 meV, and so the Huang–Rhys factor is 1.9. That makes the band 0.31 eV wide at half its height in the cold, and 0.32 eV at 300 K. The two states' parabolas cross 19.0 eV up, which is the classical barrier to capture without light. Any error in HSE06's gap passes into these energies. Stiff modes rule the phonons' mean energy, so the Huang–Rhys factor is a lower bound. This isn't the light of a transition within W's own d or f shells, which wasn't calculated. In our tests of an earlier version of this method in GaN, emission peaks were 0.15 to 0.9 eV too low, or 4 to 26% of its gap.", "Where W has a partly filled d or f shell, its levels are less sure, since r²SCAN misplaces such a shell.", "The supercell's shape and volume were held, and the strain around this W reaches its images, so the formation energies may be too high or too low.", "The size correction reaches 3.1 eV in the first supercell, so the energy at a charge of +2 and −3 is less sure. The level (+2/+1) lies inside r²SCAN's own valence band, and would leave the gap if it moved with that edge to HSE06's. HSE06 often makes so wide a gap too narrow, by a few tenths of an eV or, in the widest, by over 2 eV, so levels may lie further from one edge or both than is given, and one just inside the true gap may be missed. The edges' error also passes into the formation energies of charged states, and of those with a shallow or localised carrier.", "The search was cut short on the side of more negative charges, so one that isn't counted may be stable near the conduction band.", "The chemical potentials rest on energies at 0 K in r²SCAN, by our DFT code, of the elements, the host and any competing phases, each relaxed within its symmetry and searched for lower magnetic states in small cells. Those phases were picked from lists of known and predicted crystals by earlier calculations and learned potentials' estimates, so one may have been missed. Unmeasured cells that seem to be only the host with a little of the guest weren't counted.", "Carbon's chemical potential is diamond's own, counted from graphite."], "on HSE06": ["Our DFT code then relaxed the perfect cell and seven of the defect's structures in HSE06, on the same lattice. The perfect cell's atoms hardly moved. The valence-band top is the perfect cell's highest level, moved by HSE06's step from its k-point to the true top, and the gap of 5.3 eV is HSE06's by our DFT code.", "At each structure's end our DFT code searched for a lower electronic state, with the net spin free. The atoms were held in that search, so it can miss a state that is lower only once they have moved. For the states that count it found none more than 0.03 eV lower.", "Last, this hybrid relaxed the defect straight from each supplied structure. At −2 and −3 that gave the state that counts, whose gain on relaxing is from there.", "With r²SCAN, VASP also relaxed the states that are stable or nearly so in a larger supercell, of 280 atoms whose images lie 12.8 Å apart, and corrected them likewise. That changed their energies by −0.06 eV at +2, −0.24 eV at +1, −0.41 eV at 0, −0.58 eV at −1, −0.69 eV at −2 and −0.93 eV at −3. HSE06 wasn't run in that cell, and its energies at those charges are given the same changes. A still larger cell might move a level by up to as much again, either way. Any other charge takes the change of the nearest one that was repeated.", "As the Fermi level rises through the gap, the defect's charge goes from +2 to +1, then 0, then −1, then −2, then −3. (+2/+1) lies 0.41 eV above the valence-band top and 4.89 eV below the conduction-band bottom. (+1/0) lies 1.25 eV above the valence-band top and 4.05 eV below the conduction-band bottom. (0/−1) lies 4.24 eV above the valence-band top and 1.06 eV below the conduction-band bottom. (−1/−2) lies 4.83 eV above the valence-band top and 0.47 eV below the conduction-band bottom. (−2/−3) lies 5.23 eV above the valence-band top and 0.07 eV below the conduction-band bottom.", "Counting from the valence-band top, the study from r²SCAN's energies, in the same gap, has (+2/+1) at 0.52 eV; (+1/0) at 1.36 eV; (0/−1) at 4.32 eV; (−1/−2) at 4.77 eV.", "At a charge of +2, it has 7 C at 1.81 to 2.18 Å, where C had 4 C at 1.54 Å, and lies 0.5 Å off the site. At a charge of +1, with one unpaired electron and 68% of the atoms' spin on one W, it has 4 C at 1.85 Å, where C had 4 C at 1.54 Å. At a charge of 0, with two unpaired electrons and 66% of the atoms' spin on one W, it has 4 C at 1.86 Å, where C had 4 C at 1.54 Å. At a charge of −1, with one unpaired electron and 64% of the atoms' spin on one W, it has 4 C at 1.85 Å, where C had 4 C at 1.54 Å. At a charge of −2, it has 6 C at 1.75 to 2.11 Å, where C had 4 C at 1.54 Å (of which 1 C is now 2.19 Å away), and lies 0.8 Å off the site, and one C atom has moved 1.5 Å off its site.", "The defect's own relaxation in HSE06 gained 0.01 eV at +2, 0.01 eV at +1, 0.01 eV at 0, 0.00 eV at −1, 0.32 eV at −2 and 0.34 eV at −3.", "At a charge of +1 the defect can capture an electron from the conduction-band bottom, which frees 4.05 eV. The atoms then move, by 0.9 amu^½ Å in mass-weighted distance, and give 0.18 eV to phonons, so the emission peaks at 3.87 eV. By the forces that set off that motion, the phonons' mean energy is 95 meV, and so the Huang–Rhys factor is 1.9. That makes the band 0.31 eV wide at half its height in the cold, and 0.32 eV at 300 K. The two states' parabolas cross 20.7 eV up, which is the classical barrier to capture without light. Any error in HSE06's gap passes into these energies. Stiff modes rule the phonons' mean energy, so the Huang–Rhys factor is a lower bound. This isn't the light of a transition within W's own d or f shells, which wasn't calculated. This hybrid's light, as it's calculated here, wasn't checked against measurement.", "Where W has a partly filled d or f shell, its levels are less sure, since its starting structures and spins come mostly from semilocal functionals, and a hybrid too can misplace such a shell. That near the conduction-band bottom, and at so high a charge, (−2/−3) may not lie in the gap at all, given the error of the correction for the cell's size. The study stops at a charge of −3, though the defect may have room for more electrons. So a level may be missing where the Fermi level is high.", "HSE06 often makes so wide a gap too narrow, by a few tenths of an eV or, in the widest, by over 2 eV, so levels may lie further from one edge or both than is given, and one just inside the true gap may be missed."], "on DD-RSH-CAM": ["Our DFT code then relaxed the perfect cell and seven of the defect's structures in DD-RSH-CAM, on the same lattice. The perfect cell's atoms hardly moved. The valence-band top is the perfect cell's highest level, moved by DD-RSH-CAM's step from its k-point to the true top, and the gap of 5.6 eV is DD-RSH-CAM's by our DFT code. DD-RSH-CAM's share of exact exchange falls from 100% at short range to 17% at long range, which is the inverse of the crystal's electronic permittivity, and is half way between at 0.3 Å.", "At each structure's end our DFT code searched for a lower electronic state, with the net spin free. The atoms were held in that search, so it can miss a state that is lower only once they have moved. For the states that count it found none more than 0.03 eV lower.", "Last, this hybrid relaxed the defect straight from each supplied structure. At −2 and −3 that gave the state that counts, whose gain on relaxing is from there.", "With r²SCAN, VASP also relaxed the states that are stable or nearly so in a larger supercell, of 280 atoms whose images lie 12.8 Å apart, and corrected them likewise. That changed their energies by −0.06 eV at +2, −0.24 eV at +1, −0.41 eV at 0, −0.58 eV at −1, −0.69 eV at −2 and −0.93 eV at −3. DD-RSH-CAM wasn't run in that cell, and its energies at those charges are given the same changes. A still larger cell might move a level by up to as much again, either way. Any other charge takes the change of the nearest one that was repeated.", "As the Fermi level rises through the gap, the defect's charge goes from +2 to +1, then 0, then −1, then −2, then −3. (+2/+1) lies 0.57 eV above the valence-band top and 4.98 eV below the conduction-band bottom. (+1/0) lies 1.34 eV above the valence-band top and 4.22 eV below the conduction-band bottom. (0/−1) lies 4.39 eV above the valence-band top and 1.17 eV below the conduction-band bottom. (−1/−2) lies 5.15 eV above the valence-band top and 0.40 eV below the conduction-band bottom. (−2/−3) lies 5.35 eV above the valence-band top and 0.21 eV below the conduction-band bottom.", "Counting from the valence-band top, the study from r²SCAN's energies, in HSE06's gap of 5.3 eV, has (+2/+1) at 0.52 eV; (+1/0) at 1.36 eV; (0/−1) at 4.32 eV; (−1/−2) at 4.77 eV. That puts (+2/+1) 4.78 eV, (+1/0) 3.94 eV, (0/−1) 0.97 eV and (−1/−2) 0.53 eV below HSE06's conduction-band bottom.", "At a charge of +2, it has 7 C at 1.81 to 2.18 Å, where C had 4 C at 1.54 Å, and lies 0.5 Å off the site. At a charge of +1, with one unpaired electron and 68% of the atoms' spin on one W, it has 4 C at 1.85 Å, where C had 4 C at 1.54 Å. At a charge of 0, with two unpaired electrons and 66% of the atoms' spin on one W, it has 4 C at 1.86 Å, where C had 4 C at 1.54 Å. At a charge of −1, with one unpaired electron and 65% of the atoms' spin on one W, it has 4 C at 1.85 Å, where C had 4 C at 1.54 Å. At a charge of −2, it has 6 C at 1.76 to 2.10 Å, where C had 4 C at 1.54 Å (of which 1 C is now 2.20 Å away), and lies 0.9 Å off the site, and one C atom has moved 1.5 Å off its site.", "The defect's own relaxation in DD-RSH-CAM gained 0.01 eV at +2, 0.01 eV at +1, 0.01 eV at 0, 0.01 eV at −1, 0.33 eV at −2 and 0.36 eV at −3.", "At a charge of +1 the defect can capture an electron from the conduction-band bottom, which frees 4.22 eV. The atoms then move, by 0.9 amu^½ Å in mass-weighted distance, and give 0.19 eV to phonons, so the emission peaks at 4.02 eV. By the forces that set off that motion, the phonons' mean energy is 96 meV, and so the Huang–Rhys factor is 2.0. That makes the band 0.32 eV wide at half its height in the cold, and 0.33 eV at 300 K. The two states' parabolas cross 21.1 eV up, which is the classical barrier to capture without light. Any error in DD-RSH-CAM's gap passes into these energies. Stiff modes rule the phonons' mean energy, so the Huang–Rhys factor is a lower bound. This isn't the light of a transition within W's own d or f shells, which wasn't calculated. This hybrid's light, as it's calculated here, wasn't checked against measurement.", "Where W has a partly filled d or f shell, its levels are less sure, since its starting structures and spins come mostly from semilocal functionals, and a hybrid too can misplace such a shell. That near the conduction-band bottom, and at so high a charge, (−2/−3) may not lie in the gap at all, given the error of the correction for the cell's size. The study stops at a charge of −3, though the defect may have room for more electrons. So a level may be missing where the Fermi level is high.", "The charge −2 is stable by only 0.10 eV, which is within this method's error, so it may not be stable at all."]}, "run_times": ["HSE06 single point, with a search for lower states, in our DFT code (128 atoms): 159 s on 8 vCPUs (AMD EPYC).", "HSE06 relaxation, with a search for lower states, in our DFT code, 8 runs (128 atoms): 114 to 1,256 s each on 8 vCPUs (AMD EPYC, Intel Xeon).", "HSE06 band edges of the host in our DFT code (2 atoms): 4 s on 16 vCPUs (AMD EPYC).", "DD-RSH-CAM single point, with a search for lower states, in our DFT code (128 atoms): 202 s on 8 vCPUs (AMD EPYC).", "DD-RSH-CAM relaxation, with a search for lower states, in our DFT code, 8 runs (128 atoms): 118 to 1,428 s each on 8 vCPUs (AMD EPYC, Intel Xeon).", "DD-RSH-CAM band edges of the host in our DFT code (2 atoms): 6 s on 16 vCPUs (AMD EPYC).", "HSE06 single point, with a search for lower states, in our DFT code (128 atoms): 11 s on one H200.", "DD-RSH-CAM single point, with a search for lower states, in our DFT code (128 atoms): 19 s on one H200.", "HSE06 single point of a reference in our DFT code, 2 runs (1 to 4 atoms): 16 s each on 8 vCPUs (AMD EPYC).", "r²SCAN single point, with a search for lower states, in our DFT code, 6 runs (128 atoms): 28 to 129 s each on 8 vCPUs (AMD EPYC, Intel Xeon).", "r²SCAN single point of a reference in our DFT code, 2 runs (1 to 4 atoms): 4 s each on 8 vCPUs (AMD EPYC).", "G₀W₀ of the host in our DFT code (2 atoms): 8 s on 16 vCPUs (AMD EPYC).", "G₀W₀ of a doped supercell in our DFT code, 2 runs (128 atoms): 40 to 65 s each on 16 vCPUs (AMD EPYC)."]}